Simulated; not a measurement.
{"formula": "BiV3O9", "space_group": "C222_1", "property": "shifts of the vibrations at Γ with pressure", "method": {"name": "harmonic modes at Γ, from force constants by perturbation theory in r²SCAN, in cells with 2% less and more volume, with the shape and atoms relaxed", "program": "The DFT code, with our own scripts for the modes and their slopes", "known_error": "In our tests on 14 insulators without moments, half of 62 measured slopes, all under 10 cm⁻¹ per GPa, were met within 0.4, and nine in ten within 1.1."}, "notes": ["A Grüneisen parameter is −d ln ν/d ln V, and a slope is that times the frequency over the bulk modulus, both at zero pressure and 0 K.", "A line whose frequency is imaginary or zero is given no shift.", "Under 50 cm⁻¹ neither a Grüneisen parameter nor a slope counts as a value, since a small error in the forces can change them much.", "In our tests, two codes' Grüneisen parameters differed by up to 0.15 for lines above 170 cm⁻¹, and mostly by up to 0.4 for those from 90 to 150, and none under 90 was compared. For a line near 90 cm⁻¹ that pressure softens fast, they were −5.9 and −4.4.", "Polar modes are taken at their transverse frequencies.", "A negative frequency is an imaginary one.", "Wavevectors q are in the reciprocal axes of the conventional cell. After ≡ comes the shortest equivalent one.", "The vibrations are calculated without spin–orbit coupling, which can shift them with such heavy atoms.", "The remaining notes are on the crystal's structure and ground state.", "With spin–orbit coupling a gap in r²SCAN is usually too narrow, so it needn't be nearer the real one than the gap without."], "caution": "Some of these results are doubtful; see the notes after them.", "structure": {"cell": {"a": 8.997, "b": 11.779, "c": 7.521}, "sites": [["Bi", "4a", 0.1235, 0, 0], ["V", "4a", 0.7429, 0, 0], ["V", "8c", 0.0279, 0.3239, 0.468], ["O", "4b", 0, 0.3719, 0.25], ["O", "8c", 0.0147, 0.186, 0.4767], ["O", "8c", 0.1265, 0.3884, 0.9262], ["O", "8c", 0.1513, 0.0259, 0.6783], ["O", "8c", 0.1939, 0.3729, 0.5366]], "relaxed_in": "r²SCAN", "starting_structure": "a calculated one from the Alexandria database"}, "values": {"highest_mode_slope_cm-1_per_GPa": 3.5, "highest_mode_gruneisen_parameter": 0.13, "least_gruneisen_parameter_of_modes_from_50_cm-1": null, "modes": [{"frequency_cm-1": -44, "symmetry": "B1", "allowed_in": "Raman and infrared", "gruneisen_parameter": null, "slope_cm-1_per_GPa": null, "kinetic_energy_and_motion": "Bi 40%, O 38%, V 23%"}, {"frequency_cm-1": -15, "symmetry": "B2", "allowed_in": "Raman and infrared", "gruneisen_parameter": null, "slope_cm-1_per_GPa": null, "kinetic_energy_and_motion": "Bi 75%, O 19%"}, {"frequency_cm-1": 31, "symmetry": "B1", "allowed_in": "Raman and infrared", "gruneisen_parameter": null, "slope_cm-1_per_GPa": null, "kinetic_energy_and_motion": "O 44%, V 40%, Bi 16%"}, {"frequency_cm-1": 39, "symmetry": "B1", "allowed_in": "Raman and infrared", "gruneisen_parameter": null, "slope_cm-1_per_GPa": null, "kinetic_energy_and_motion": "O 53%, Bi 39%"}, {"frequency_cm-1": 54, "symmetry": "B2", "allowed_in": "Raman and infrared", "gruneisen_parameter": -0.4, "slope_cm-1_per_GPa": -0.6, "kinetic_energy_and_motion": "O 80%"}, {"frequency_cm-1": 59, "symmetry": "A", "allowed_in": "Raman", "gruneisen_parameter": 0.5, "slope_cm-1_per_GPa": 0.7, "kinetic_energy_and_motion": "Bi 74%"}, {"frequency_cm-1": 65, "symmetry": "B3", "allowed_in": "Raman and infrared", "gruneisen_parameter": 0.4, "slope_cm-1_per_GPa": 0.7, "kinetic_energy_and_motion": "O 55%, V 44%"}, {"frequency_cm-1": 68, "symmetry": "B1", "allowed_in": "Raman and infrared", "gruneisen_parameter": 1.5, "slope_cm-1_per_GPa": 2.7, "kinetic_energy_and_motion": "O 47%, Bi 32%, V 21%"}, {"frequency_cm-1": 73, "symmetry": "B2", "allowed_in": "Raman and infrared", "gruneisen_parameter": null, "slope_cm-1_per_GPa": null, "kinetic_energy_and_motion": "O 41%, Bi 37%, V 21%"}, {"frequency_cm-1": 87, "symmetry": "B1", "allowed_in": "Raman and infrared", "gruneisen_parameter": 2.8, "slope_cm-1_per_GPa": 6.3, "kinetic_energy_and_motion": "O 81%, V 16%"}, {"frequency_cm-1": 92, "symmetry": "A", "allowed_in": "Raman", "gruneisen_parameter": 6.4, "slope_cm-1_per_GPa": 15.6, "kinetic_energy_and_motion": "O 75%, V 25%"}, {"frequency_cm-1": 94, "symmetry": "B3", "allowed_in": "Raman and infrared", "gruneisen_parameter": 1.3, "slope_cm-1_per_GPa": 3.3, "kinetic_energy_and_motion": "O 51%, Bi 28%, V 21%"}, {"frequency_cm-1": 100, "symmetry": "B2", "allowed_in": "Raman and infrared", "gruneisen_parameter": 1.3, "slope_cm-1_per_GPa": 3.4, "kinetic_energy_and_motion": "O 47%, Bi 31%, V 21%"}, {"frequency_cm-1": 104, "symmetry": "B1", "allowed_in": "Raman and infrared", "gruneisen_parameter": 0.9, "slope_cm-1_per_GPa": 2.5, "kinetic_energy_and_motion": "O 44%, V 40%, Bi 16%"}, {"frequency_cm-1": 106, "symmetry": "A", "allowed_in": "Raman", "gruneisen_parameter": 1.3, "slope_cm-1_per_GPa": 3.6, "kinetic_energy_and_motion": "O 49%, V 33%, Bi 18%"}, {"frequency_cm-1": 113, "symmetry": "B2", "allowed_in": "Raman and infrared", "gruneisen_parameter": 2.7, "slope_cm-1_per_GPa": 8.1, "kinetic_energy_and_motion": "O 58%, V 40%"}, {"frequency_cm-1": 118, "symmetry": "B3", "allowed_in": "Raman and infrared", "gruneisen_parameter": 1.6, "slope_cm-1_per_GPa": 4.9, "kinetic_energy_and_motion": "O 53%, V 25%, Bi 22%"}, {"frequency_cm-1": 130, "symmetry": "B1", "allowed_in": "Raman and infrared", "gruneisen_parameter": 1.5, "slope_cm-1_per_GPa": 5.0, "kinetic_energy_and_motion": "O 66%, V 24%"}, {"frequency_cm-1": 133, "symmetry": "B2", "allowed_in": "Raman and infrared", "gruneisen_parameter": 3.6, "slope_cm-1_per_GPa": 12.6, "kinetic_energy_and_motion": "O 74%, V 26%"}, {"frequency_cm-1": 147, "symmetry": "A", "allowed_in": "Raman", "gruneisen_parameter": 0.9, "slope_cm-1_per_GPa": 3.6, "kinetic_energy_and_motion": "O 57%, V 39%"}, {"frequency_cm-1": 153, "symmetry": "B3", "allowed_in": "Raman and infrared", "gruneisen_parameter": 0.6, "slope_cm-1_per_GPa": 2.4, "kinetic_energy_and_motion": "O 54%, V 40%"}, {"frequency_cm-1": 179, "symmetry": "A", "allowed_in": "Raman", "gruneisen_parameter": 0.27, "slope_cm-1_per_GPa": 1.3, "kinetic_energy_and_motion": "O 91%"}, {"frequency_cm-1": 190, "symmetry": "B2", "allowed_in": "Raman and infrared", "gruneisen_parameter": 0.94, "slope_cm-1_per_GPa": 4.7, "kinetic_energy_and_motion": "O 74%, V 26%"}, {"frequency_cm-1": 192, "symmetry": "B1", "allowed_in": "Raman and infrared", "gruneisen_parameter": -0.42, "slope_cm-1_per_GPa": -2.1, "kinetic_energy_and_motion": "O 87%"}, {"frequency_cm-1": 201, "symmetry": "B3", "allowed_in": "Raman and infrared", "gruneisen_parameter": -0.32, "slope_cm-1_per_GPa": -1.7, "kinetic_energy_and_motion": "O 92%"}, {"frequency_cm-1": 206, "symmetry": "B3", "allowed_in": "Raman and infrared", "gruneisen_parameter": -0.3, "slope_cm-1_per_GPa": -1.7, "kinetic_energy_and_motion": "O 94%"}, {"frequency_cm-1": 219, "symmetry": "B1", "allowed_in": "Raman and infrared", "gruneisen_parameter": -0.63, "slope_cm-1_per_GPa": -3.7, "kinetic_energy_and_motion": "O 82%, V 18%"}, {"frequency_cm-1": 219, "symmetry": "B3", "allowed_in": "Raman and infrared", "gruneisen_parameter": 0.01, "slope_cm-1_per_GPa": 0.1, "kinetic_energy_and_motion": "O 78%, V 21%"}, {"frequency_cm-1": 219, "symmetry": "A", "allowed_in": "Raman", "gruneisen_parameter": 0.37, "slope_cm-1_per_GPa": 2.2, "kinetic_energy_and_motion": "O 83%, V 16%"}, {"frequency_cm-1": 224, "symmetry": "B2", "allowed_in": "Raman and infrared", "gruneisen_parameter": -0.43, "slope_cm-1_per_GPa": -2.5, "kinetic_energy_and_motion": "O 74%, V 26%"}, {"frequency_cm-1": 240, "symmetry": "B1", "allowed_in": "Raman and infrared", "gruneisen_parameter": -0.17, "slope_cm-1_per_GPa": -1.1, "kinetic_energy_and_motion": "O 63%, V 37%"}, {"frequency_cm-1": 242, "symmetry": "B2", "allowed_in": "Raman and infrared", "gruneisen_parameter": 0.08, "slope_cm-1_per_GPa": 0.5, "kinetic_energy_and_motion": "O 87%"}, {"frequency_cm-1": 246, "symmetry": "A", "allowed_in": "Raman", "gruneisen_parameter": 0.27, "slope_cm-1_per_GPa": 1.8, "kinetic_energy_and_motion": "O 89%"}, {"frequency_cm-1": 260, "symmetry": "A", "allowed_in": "Raman", "gruneisen_parameter": -0.46, "slope_cm-1_per_GPa": -3.2, "kinetic_energy_and_motion": "O 81%, V 19%"}, {"frequency_cm-1": 261, "symmetry": "B1", "allowed_in": "Raman and infrared", "gruneisen_parameter": 0.11, "slope_cm-1_per_GPa": 0.7, "kinetic_energy_and_motion": "O 94%"}, {"frequency_cm-1": 270, "symmetry": "B2", "allowed_in": "Raman and infrared", "gruneisen_parameter": 0.1, "slope_cm-1_per_GPa": 0.8, "kinetic_energy_and_motion": "O 89%"}, {"frequency_cm-1": 274, "symmetry": "B3", "allowed_in": "Raman and infrared", "gruneisen_parameter": 0.36, "slope_cm-1_per_GPa": 2.6, "kinetic_energy_and_motion": "O 97%"}, {"frequency_cm-1": 301, "symmetry": "B2", "allowed_in": "Raman and infrared", "gruneisen_parameter": 0.28, "slope_cm-1_per_GPa": 2.2, "kinetic_energy_and_motion": "O 88%"}, {"frequency_cm-1": 304, "symmetry": "B1", "allowed_in": "Raman and infrared", "gruneisen_parameter": 0.62, "slope_cm-1_per_GPa": 5.0, "kinetic_energy_and_motion": "O 79%, V 21%"}, {"frequency_cm-1": 309, "symmetry": "B3", "allowed_in": "Raman and infrared", "gruneisen_parameter": -0.28, "slope_cm-1_per_GPa": -2.3, "kinetic_energy_and_motion": "O 83%, V 17%"}, {"frequency_cm-1": 310, "symmetry": "A", "allowed_in": "Raman", "gruneisen_parameter": 0.41, "slope_cm-1_per_GPa": 3.4, "kinetic_energy_and_motion": "O 97%"}, {"frequency_cm-1": 334, "symmetry": "B1", "allowed_in": "Raman and infrared", "gruneisen_parameter": 0.22, "slope_cm-1_per_GPa": 1.9, "kinetic_energy_and_motion": "O 91%"}, {"frequency_cm-1": 334, "symmetry": "A", "allowed_in": "Raman", "gruneisen_parameter": -0.25, "slope_cm-1_per_GPa": -2.2, "kinetic_energy_and_motion": "O 73%, V 27%"}, {"frequency_cm-1": 335, "symmetry": "B2", "allowed_in": "Raman and infrared", "gruneisen_parameter": 0.0, "slope_cm-1_per_GPa": 0.0, "kinetic_energy_and_motion": "O 66%, V 33%"}, {"frequency_cm-1": 339, "symmetry": "B3", "allowed_in": "Raman and infrared", "gruneisen_parameter": 0.24, "slope_cm-1_per_GPa": 2.2, "kinetic_energy_and_motion": "O 90%"}, {"frequency_cm-1": 346, "symmetry": "B2", "allowed_in": "Raman and infrared", "gruneisen_parameter": 0.43, "slope_cm-1_per_GPa": 4.0, "kinetic_energy_and_motion": "O 93%"}, {"frequency_cm-1": 350, "symmetry": "A", "allowed_in": "Raman", "gruneisen_parameter": 0.42, "slope_cm-1_per_GPa": 3.9, "kinetic_energy_and_motion": "O 86%"}, {"frequency_cm-1": 356, "symmetry": "A", "allowed_in": "Raman", "gruneisen_parameter": 0.55, "slope_cm-1_per_GPa": 5.2, "kinetic_energy_and_motion": "O 90%"}, {"frequency_cm-1": 369, "symmetry": "B3", "allowed_in": "Raman and infrared", "gruneisen_parameter": 0.58, "slope_cm-1_per_GPa": 5.7, "kinetic_energy_and_motion": "O 82%, V 18%"}, {"frequency_cm-1": 376, "symmetry": "B1", "allowed_in": "Raman and infrared", "gruneisen_parameter": 0.3, "slope_cm-1_per_GPa": 3.0, "kinetic_energy_and_motion": "O 81%, V 19%"}, {"frequency_cm-1": 386, "symmetry": "B3", "allowed_in": "Raman and infrared", "gruneisen_parameter": 0.27, "slope_cm-1_per_GPa": 2.8, "kinetic_energy_and_motion": "O 78%, V 21%"}, {"frequency_cm-1": 531, "symmetry": "A", "allowed_in": "Raman", "gruneisen_parameter": 1.15, "slope_cm-1_per_GPa": 16.2, "kinetic_energy_and_motion": "O 53%, V 47%"}, {"frequency_cm-1": 531, "symmetry": "B2", "allowed_in": "Raman and infrared", "gruneisen_parameter": 1.15, "slope_cm-1_per_GPa": 16.3, "kinetic_energy_and_motion": "V 51%, O 49%"}, {"frequency_cm-1": 561, "symmetry": "B3", "allowed_in": "Raman and infrared", "gruneisen_parameter": 0.79, "slope_cm-1_per_GPa": 11.8, "kinetic_energy_and_motion": "O 68%, V 32%"}, {"frequency_cm-1": 590, "symmetry": "A", "allowed_in": "Raman", "gruneisen_parameter": 0.77, "slope_cm-1_per_GPa": 12.0, "kinetic_energy_and_motion": "O 56%, V 44%"}, {"frequency_cm-1": 602, "symmetry": "B1", "allowed_in": "Raman and infrared", "gruneisen_parameter": 0.71, "slope_cm-1_per_GPa": 11.4, "kinetic_energy_and_motion": "O 55%, V 45%; stretches V–O"}, {"frequency_cm-1": 632, "symmetry": "B2", "allowed_in": "Raman and infrared", "gruneisen_parameter": 0.74, "slope_cm-1_per_GPa": 12.3, "kinetic_energy_and_motion": "V 51%, O 49%; stretches V–O"}, {"frequency_cm-1": 676, "symmetry": "B1", "allowed_in": "Raman and infrared", "gruneisen_parameter": 0.0, "slope_cm-1_per_GPa": 0.0, "kinetic_energy_and_motion": "O 82%, V 18%; stretches V–O"}, {"frequency_cm-1": 732, "symmetry": "B2", "allowed_in": "Raman and infrared", "gruneisen_parameter": 0.14, "slope_cm-1_per_GPa": 2.7, "kinetic_energy_and_motion": "O 74%, V 26%; stretches V–O"}, {"frequency_cm-1": 743, "symmetry": "B3", "allowed_in": "Raman and infrared", "gruneisen_parameter": 0.0, "slope_cm-1_per_GPa": -0.1, "kinetic_energy_and_motion": "O 73%, V 27%; stretches V–O"}, {"frequency_cm-1": 770, "symmetry": "A", "allowed_in": "Raman", "gruneisen_parameter": 0.13, "slope_cm-1_per_GPa": 2.6, "kinetic_energy_and_motion": "O 69%, V 31%; stretches V–O"}, {"frequency_cm-1": 798, "symmetry": "B1", "allowed_in": "Raman and infrared", "gruneisen_parameter": 0.25, "slope_cm-1_per_GPa": 5.3, "kinetic_energy_and_motion": "O 61%, V 38%; stretches V–O"}, {"frequency_cm-1": 811, "symmetry": "B1", "allowed_in": "Raman and infrared", "gruneisen_parameter": 0.37, "slope_cm-1_per_GPa": 8.0, "kinetic_energy_and_motion": "O 64%, V 36%; stretches V–O"}, {"frequency_cm-1": 824, "symmetry": "B2", "allowed_in": "Raman and infrared", "gruneisen_parameter": 0.0, "slope_cm-1_per_GPa": 0.0, "kinetic_energy_and_motion": "O 60%, V 39%; stretches V–O"}, {"frequency_cm-1": 851, "symmetry": "B3", "allowed_in": "Raman and infrared", "gruneisen_parameter": 0.37, "slope_cm-1_per_GPa": 8.3, "kinetic_energy_and_motion": "O 68%, V 32%; stretches V–O"}, {"frequency_cm-1": 857, "symmetry": "A", "allowed_in": "Raman", "gruneisen_parameter": 0.22, "slope_cm-1_per_GPa": 5.1, "kinetic_energy_and_motion": "O 67%, V 33%; stretches V–O"}, {"frequency_cm-1": 867, "symmetry": "B2", "allowed_in": "Raman and infrared", "gruneisen_parameter": 0.34, "slope_cm-1_per_GPa": 7.8, "kinetic_energy_and_motion": "O 68%, V 31%; stretches V–O"}, {"frequency_cm-1": 888, "symmetry": "B1", "allowed_in": "Raman and infrared", "gruneisen_parameter": -0.14, "slope_cm-1_per_GPa": -3.4, "kinetic_energy_and_motion": "O 68%, V 32%; stretches V–O"}, {"frequency_cm-1": 903, "symmetry": "B3", "allowed_in": "Raman and infrared", "gruneisen_parameter": -0.21, "slope_cm-1_per_GPa": -5.0, "kinetic_energy_and_motion": "O 74%, V 26%; stretches V–O"}, {"frequency_cm-1": 913, "symmetry": "B3", "allowed_in": "Raman and infrared", "gruneisen_parameter": -0.06, "slope_cm-1_per_GPa": -1.4, "kinetic_energy_and_motion": "O 89%; stretches V–O"}, {"frequency_cm-1": 914, "symmetry": "A", "allowed_in": "Raman", "gruneisen_parameter": -0.04, "slope_cm-1_per_GPa": -1.1, "kinetic_energy_and_motion": "O 92%; stretches V–O"}, {"frequency_cm-1": 968, "symmetry": "B2", "allowed_in": "Raman and infrared", "gruneisen_parameter": 0.04, "slope_cm-1_per_GPa": 0.9, "kinetic_energy_and_motion": "O 81%, V 19%; stretches V–O"}, {"frequency_cm-1": 971, "symmetry": "B1", "allowed_in": "Raman and infrared", "gruneisen_parameter": -0.14, "slope_cm-1_per_GPa": -3.6, "kinetic_energy_and_motion": "O 93%; stretches V–O"}, {"frequency_cm-1": 979, "symmetry": "B3", "allowed_in": "Raman and infrared", "gruneisen_parameter": -0.11, "slope_cm-1_per_GPa": -2.8, "kinetic_energy_and_motion": "O 92%; stretches V–O"}, {"frequency_cm-1": 990, "symmetry": "A", "allowed_in": "Raman", "gruneisen_parameter": 0.13, "slope_cm-1_per_GPa": 3.5, "kinetic_energy_and_motion": "O 80%, V 20%; stretches V–O"}], "bulk_modulus_GPa": 38, "percent_change_of_axes_for_1_percent_of_volume": {"a": 0.19, "b": 0.45, "c": 0.35}}, "ground_state": {"method": "r²SCAN", "program": "dft", "energy_above_hull_meV_per_atom": 45, "magnetic_order": "none"}, "notes_on_the_results": {"notes": ["The line at 73 cm⁻¹ moves too unevenly on the two sides to have a single slope. Squeezing and stretching give Grüneisen parameters of 5.54 and 3.30. Any other figure for such a line is the mean of the two sides', and counts as no value.", "The lowest frequency is too near zero to tell whether the crystal would distort, since for such a vibration a real one under 60 cm⁻¹ can't be told from an imaginary one.", "Its harmonic spectrum, by frozen waves, has a mode of 55i cm⁻¹ at the zone-boundary point q = (1, 0, 0) ≡ (0, 1, 0), so the crystal may distort at 0 K, and all of this is for the undistorted structure.", "The remaining notes are on the crystal's structure and ground state.", "Without spin–orbit coupling, a wide gap in r²SCAN of an oxide of Bi is typically within about 10% of the measured edge of absorption."]}, "run_times": {"this_property": ["r²SCAN relaxation in a fixed cell, 6 runs (26 atoms, 5×5×5 k-mesh): from 25 s (1 step) to 90 s (8 steps) on 16 vCPUs (AMD EPYC), summing to 6.2 min.", "r²SCAN DFPT Γ-point phonons with their ground state, 3 runs (26 atoms, 36 k-points): 52 s to 3.1 min each on 16 vCPUs, summing to 4.8 min.", "Together these used 2.9 vCPU-hours."]}}